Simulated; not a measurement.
{"formula": "Cs2ReF6", "space_group": "P-3m1", "property": "refractive index and optical absorption", "method": {"name": "r²SCAN by independent particles, moved to HSE06's gap, without excitons, local fields, phonons or spin–orbit coupling", "program": "dft", "known_error": "We have no test on magnets, and in our tests on 54 other crystals with direct gaps over 1.2 eV, it missed the refractive index measured below the gap by 3% on average."}, "notes": ["In a magnet one shift for all transitions is crude, and those within an ion's own shell, which colour many such crystals, are missing. If p, d or f levels of Re form a band edge, spin–orbit coupling mixes them, which can brighten a weak or forbidden transition, though not one that parity forbids.", "Spin–orbit coupling, which is left out, may change the gap and this spectrum.", "The onsets share the error of HSE06's gap. In our one test on a magnet of a 4d or 5d metal HSE06's gap was about 2 eV wider than the measured one, and in 44 magnetic insulators of 3d metals it missed by 0.7 eV on average.", "The remaining notes are on the crystal's structure and ground state.", "With spin–orbit coupling a gap in r²SCAN is usually too narrow, so it needn't be nearer the real one than the gap without.", "The magnetic orders were compared without spin–orbit coupling, which is strong on Re, and can change which is lowest.", "r²SCAN can choose the wrong magnetic order, or give one to a crystal that really has none."], "caution": "The crystal's structure or ground state is in some doubt; see the notes after the results.", "structure": {"cell": {"a": 6.298, "c": 4.961}, "sites": [["Cs", "2d", "1/3", "2/3", 0.2969], ["Re", "1a", 0, 0, 0], ["F", "6i", 0.1511, 0.8489, 0.7841]], "relaxed_in": "r²SCAN", "starting_structure": "a calculated one from the Materials Project"}, "values": {"refractive_index_at_long_wavelengths": 1.55, "electronic_permittivity": 2.42, "refractive_index_at_589_nm": 1.57, "refractive_index_at_589_nm_by_polarisation": {"across c": 1.57, "along c": 1.55}, "birefringence_at_long_wavelengths": 0.019, "birefringence_at_589_nm": 0.02, "abbe_number": 74, "onset_of_direct_absorption_at_1_per_μm_eV": 4.22, "onset_above_band_gap_eV": 0.06, "onset_of_direct_absorption_at_10_per_μm_eV": 8.2, "direct_absorption_at_589_nm_per_μm": 0, "efficiency_of_an_ideal_solar_cell_0.5_μm_thick_by_direct_absorption_percent": 0.0}, "ground_state": {"method": "r²SCAN", "program": "dft", "energy_above_hull_meV_per_atom": 0, "magnetic_order": "antiferromagnetic"}, "notes_on_the_results": {"notes": ["Every transition is moved up by 1.47 eV, which makes the least direct gap 4.18 eV, as in HSE06. That is also its band gap, to within 0.02 eV.", "The transition across r²SCAN's least direct gap is forbidden or nearly so: its Kane energy 2|p|²/m is under 0.01 eV. No transition at that point up to 3.0 eV higher has a mean Kane energy of 1 eV.", "The polarisations' onsets lie close together: their spread, from where one reaches 1 per μm to where all do, is 0.03 eV.", "Up to 11 eV, the mean ε₂, smoothed by 0.1 eV, has peaks of 2.9 at 8.5 eV, 0.26 at 9.4 eV and 2.4 at 10.7 eV.", "The remaining notes are on the crystal's structure and ground state.", "Without a U, the gap in r²SCAN of a compound with moments on an open d shell can be several times too narrow."]}, "run_times": {"this_property": ["HSE06 single point with band energies (18 atoms, 30 k-points, bands at 6 k-points, spin-polarised): 61 s on 16 vCPUs (AMD EPYC).", "r²SCAN single point with independent-particle optics (18 atoms, 144 k-points, 152 bands, k·p interpolation between the k-points, spin-polarised): 93 s on 16 vCPUs (AMD EPYC).", "r²SCAN single point with independent-particle optics (18 atoms, 144 k-points, 1 k-point for the optics, 42 empty bands, spin-polarised): 23 s on 16 vCPUs (AMD EPYC).", "Together these used 47 vCPU-minutes."]}}